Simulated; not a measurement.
{"formula": "Sr2ScInSe5", "space_group": "Cmc2_1", "property": "Bader charges", "method": {"name": "r²SCAN+rVV10, with Bader's analysis of the density", "program": "our DFT code", "known_error": "In our tests on over 100 crystals, our DFT code's and VASP's mean charges of an element differed by 0.01 e in the median, and by about 0.3 e at most, in perchlorates, where our DFT code's match a calculation with all the electrons."}, "notes": ["Sites are numbered by element in the order of the structure's list, and are given only where an element's atoms differ by 0.05 e or more.", "A Bader charge is not an oxidation state: in a salt it's usually smaller, and in an alloy it also counts how the atoms share the space.", "Our own script averages the atoms' charges, and gives any maximum of the density on a bond between two like atoms of a non-metal or metalloid to those atoms.", "The remaining notes are on the crystal's structure and ground state.", "The gap in r²SCAN+rVV10 is typically 20 to 30% too narrow, by our tests."], "structure": {"cell": {"a": 4.092, "b": 18.004, "c": 12.926}, "sites": [["Sr", "4a", 0, 0.1155, 0], ["Sr", "4a", 0, 0.1354, 0.3679], ["Sc", "4a", 0, 0.2143, 0.6592], ["In", "4a", 0, 0.4491, 0.2383], ["Se", "4a", 0, 0.0545, 0.6186], ["Se", "4a", 0, 0.2866, 0.0216], ["Se", "4a", 0, 0.3084, 0.3063], ["Se", "4a", 0, 0.3587, 0.6798], ["Se", "4a", 0, 0.4939, 0.9149]], "relaxed_in": "r²SCAN+rVV10", "starting_structure": "a calculated one from the Alexandria database"}, "values": {"mean_charges_e": {"Sr": 1.53, "Sc": 1.81, "In": 1.11, "Se": -1.2}, "charges_of_unlike_sites_e": {"Se1": -0.92, "Se2": -1.32, "Se3": -1.26, "Se4": -1.36, "Se5": -1.11}, "mean_basin_volumes_Å3": {"Sr": 19.4, "Sc": 11.2, "In": 19.0, "Se": 33.8}}, "ground_state": {"method": "r²SCAN+rVV10", "program": "our DFT code", "energy_above_hull_meV_per_atom": 18, "magnetic_order": "none"}, "run_times": {"this_property": ["Our DFT code, r²SCAN+rVV10 single point with Bader charges (18 atoms, 80 k-points): 30 s on 16 vCPUs (AMD EPYC)."]}}